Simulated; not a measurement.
{"formula": "KCo2CrCl8", "space_group": "R-3", "property": "band gap", "method": {"name": "HSE06, without phonons or spin–orbit coupling", "program": "dft", "known_error": "In our tests on 44 magnetic insulators of 3d metals, HSE06 missed the measured gap, mostly an edge of absorption, by 0.7 eV on average, and was usually too wide."}, "notes": ["The least direct gap is taken within one spin.", "HSE06's band edges were sought on its k-mesh, at points where the ground state's bands lie at or near their edges, and where its own levels pointed to a narrower gap. So a place that symmetry doesn't fix is usually taken from those bands, and is only rough.", "Excitations within a partly filled d shell can absorb light far below this gap.", "Coordinates of k are in the reciprocal axes of the conventional cell.", "The remaining notes are on the crystal's structure and ground state.", "r²SCAN+U+rVV10 can choose the wrong magnetic order, or give one to a crystal that really has none."], "caution": "The crystal's structure or ground state is in some doubt; see the notes after the results.", "structure": {"cell": {"a": 6.093, "c": 26.358}, "sites": [["K", "3a", 0, 0, 0], ["Co", "6c", 0, 0, 0.2426], ["Cr", "3b", 0, 0, 0.5], ["Cl", "6c", 0, 0, 0.3261], ["Cl", "18f", 0.0264, 0.327, 0.5519]], "relaxed_in": "r²SCAN+U+rVV10 (U = 2.3 eV on Co and 1 eV on Cr)", "starting_structure": "a calculated one from the Alexandria database"}, "values": {"band_gap_eV": 2.98, "gap_type": "indirect", "valence_top_at": "near k = (0.67, −0.36, 0.44)", "conduction_bottom_at": "zone-boundary point k = (0, 0.5, 1)", "least_direct_gap_eV": 3.02, "least_direct_gap_at": "near k = (0.57, −0.24, 1.42)", "sizes_of_the_largest_moments_within_atomic_spheres_μB": {"Cr": 2.74, "Co": 2.57}}, "ground_state": {"method": "r²SCAN+U+rVV10", "program": "dft", "energy_above_hull_meV_per_atom": 79, "band_gap_eV": 2.02, "magnetic_order": "ferrimagnetic", "kind_of_order_is_decided_in_this_method": false}, "notes_on_the_results": {"notes": ["Both edges belong to the minority spin.", "The remaining notes are on the crystal's structure and ground state.", "The magnetic order is undecided, since the lowest states are too close to rank with confidence."]}, "run_times": {"this_property": ["HSE06 single point with band energies (12 atoms, 32 k-points, bands at 2 k-points, spin-polarised): 34 s on 16 vCPUs (Intel Xeon)."]}}